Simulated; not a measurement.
{"molecule": "Ru(acac)(CO)", "what": "How (acetylacetonato)(carbonyl)ruthenium ionises, takes up an electron and breaks into ions, in the gas", "formula": "C6H7O3Ru", "ligands": {"acac": "acetylacetonato", "CO": "carbonyl"}, "about": "Each species is calculated as one molecule in vacuum, in its lowest form found. Molecules are chosen to fill series, and some have never been made.", "series": ["The ions of M(acac)(CO), in the gas", "The ions of Ru(CO)X, in the gas", "The ions of Ru(acac)ₙ(CO), in the gas", "The ions of Ru(acac)(CO)ₙ, in the gas", "Ions by the loss of acac from M(acac)(CO), in the gas", "Ions by the loss of X from Ru(CO)X, in the gas", "Ions by the loss of acac from Ru(acac)(CO)ₙ, in the gas", "Ions by the loss of CO from M(acac)(CO), in the gas", "Ions by the loss of CO from Ru(CO)X, in the gas", "Ions by the loss of CO from Ru(acac)ₙ(CO), in the gas"], "method": {"program": "PySCF 2.15.1, with density fitting. Our own code converges most of its orbitals, by direct minimisation, moves the atoms, and does some of its sums in a faster order.", "structures": "Relaxed in ωB97X-D3(BJ) and def2-TZVP (def2-SVP on C and H past 12 atoms), with core potentials beyond Kr, and with diffuse s and p functions for an anion. Differences of its forces gave the harmonic vibrations. Hirshfeld's charges and spins rest on spherical, spin-restricted Hartree–Fock atoms in their ground configurations, with fractional fillings.", "search": "A neutral's shapes, conformers and spins were searched with the learned potential OrbMol-v2, and then with DFT. Each ion was relaxed in its likely spins, first in def2-SVP, from the neutral's structure, from forms that the potential proposed and, with up to 8 atoms, from stretched and bent ones. It's the lowest form that any start reached, even if its bonds changed. Other isomers weren't searched for, and may lie lower.", "energies": "Differences of single points on those structures, with all electrons and scalar relativity (X2C), in x2c-TZVPPall with diffuse s, p and d functions (on H, x2c-TZVPall with a diffuse s). Each electronic state is the lowest found in ωB97X-D3(BJ), and the other methods start from it. Open shells are unrestricted, and so is a singlet where that was found to lower it. The main method is ωB97M-V, whose VV10 term is added after convergence, and B2GP-PLYP is a double hybrid. Each species has the spin that is lowest in ωB97M-V, unless all three other functionals put another lower. PBE0, and r²SCAN more so, tend to spread a hole or an extra electron too widely, which makes such ions too stable. An anion counts only if it holds its electron, in ωB97M-V and at its own structure, since the energy of one that doesn't depends on the basis.", "shared_terms": "Every method's value includes the same spin–orbit shift, from two-component X2C with Boettger's screening, in a split-valence basis, with 30% exact and 70% non-collinear Slater exchange, whose spin part is scaled where a transition metal's spin would otherwise change. In tests that scaling itself lowered a state by up to 0.14 eV (2% of an ionisation energy), and which states had it isn't recorded. The shift can also miss much of a degenerate level's lowering, which matters most in small radicals of heavy metals. Adiabatic values and thresholds are for 0 K, with the same unscaled zero-point energies. Vertical ones have none. An affinity is positive where the anion lies below the neutral.", "neutrals_whose_search_was_refined_in_PBE0-D3(BJ)_in_dft": ["acac", "Ru(acac)", "CO"]}, "checks_against_measurements": ["On 24 measured vertical ionisation energies of transition metals' compounds (d⁰ and d¹⁰ halides and oxides, metallocenes and two carbonyls), ωB97M-V is off by a mean of 0.22 eV (2.3%), which passes the limit of 5% that was set beforehand, as do its trends. It had no case like this one, so this counts as unchecked.", "On 23 measured adiabatic ionisation energies of transition metals' compounds (small oxides, carbonyls, Cp compounds and three monofluorides), ωB97M-V is off by a mean of 0.22 eV (2.9%), which passes the limit of 5% that was set beforehand, as do its trends. It had no case like this one, so this counts as unchecked.", "On 36 measured adiabatic electron affinities of transition metals' compounds (mostly oxides and carbonyls, with only two halides), ωB97M-V is off by a mean of 0.20 eV (9.8%), which passes the limit of 12% that was set beforehand, as do its trends. It had no case like this one, so this counts as unchecked.", "On 14 measured vertical detachment energies (two thirds of them of metal halides' closed-shell anions), ωB97M-V is off by a mean of 0.13 eV (2.7%), but that is too few to judge. It gave no value for 1 more. Its mean signed error is -2.0%, and its largest is 0.22 eV. Its differences between related molecules are 17% off, and 5 of the 5 that are clearly not zero have the right sign. The other methods' mean errors are PBE0-D3(BJ) 11.1% on 14, r²SCAN-D4 15.0% on 14, B2GP-PLYP-D3(BJ) 5.4% on 14, CCSD(T) 1.2% on 14.", "On 16 measured thresholds of dissociative ionisation (of halomethanes, three hydrides and three carbonyls), ωB97M-V is off by a mean of 0.25 eV (2.1%), which passes the limit of 3% that was set beforehand, as do its trends. It had no case like this one, so this counts as unchecked.", "Vertical affinities and the other thresholds have no check of their own."], "check_of_the_search": "120 of these molecules, of up to 25 atoms, were drawn at random and calculated again from other starts, with twice the search. Of 63 main-group ones, 59 kept their ionisation energies and adiabatic affinity within 0.05 eV (about 0.5% of an ionisation energy), and in 1 a value changed by over 0.2 eV or only one search found the ion. Of 57 with a transition metal, 54 kept their ionisation energies and adiabatic affinity within 0.05 eV (about 0.5% of an ionisation energy), and in none a value changed by over 0.2 eV or only one search found the ion.", "check_in_a_second_code": "Psi4 1.11 repeated ωB97M-V's single points for 56 small molecules drawn at random, from its own first guess and with no search for the electronic state. Of 99 adiabatic ionisation energies and affinities, 88 agree within 0.02 eV (about 0.2% of an ionisation energy, or 1% of an affinity), and 9 differ by over 0.1 eV. In 8 of those Psi4's total energies are the higher, as they would be if it stopped in a higher state. The median difference is 0.3 meV. ", "doubts": ["Some of these results are doubtful; see the notes after them."], "ionisation": {"vertical_ionisation_energy": {"eV": {"ωB97M-V": 7.53, "PBE0-D3(BJ)": 7.44, "r²SCAN-D4": 7.41, "B2GP-PLYP-D3(BJ)": 7.64}, "agreement": "They agree on its sign, and span 0.23 eV (3% of ωB97M-V's).", "of_which_eV": {"spin–orbit": 0.01}}, "adiabatic_ionisation_energy": {"eV": {"ωB97M-V": 7.11, "PBE0-D3(BJ)": 7.12, "r²SCAN-D4": 7.08, "B2GP-PLYP-D3(BJ)": 7.22}, "agreement": "They agree on its sign, and span 0.14 eV (2% of ωB97M-V's).", "of_which_eV": {"zero-point": 0.02, "spin–orbit": 0.02}}, "the_ion's_relaxation_from_the_neutral's_structure_in_ωB97M-V_eV": -0.45, "the_orbital_that_is_emptied_in_ωB97M-V": {"percent_on": {"Ru 4d": 88, "C 2p": 6, "O 2p": 5}, "rms_radius_Å": 1.3, "without_that_electron_it_is_a": "triplet"}}, "attachment": {"vertical_electron_affinity": {"eV": {"ωB97M-V": 0.86, "PBE0-D3(BJ)": 0.98, "r²SCAN-D4": 1.18, "B2GP-PLYP-D3(BJ)": 1.05}, "agreement": "They agree on its sign, and span 0.32 eV (37% of ωB97M-V's).", "of_which_eV": {"spin–orbit": -0.01}}, "adiabatic_electron_affinity": {"eV": {"ωB97M-V": 1.11, "PBE0-D3(BJ)": 1.18, "r²SCAN-D4": 1.3, "B2GP-PLYP-D3(BJ)": 1.43}, "agreement": "They agree on its sign, and span 0.32 eV (29% of ωB97M-V's).", "of_which_eV": {"zero-point": 0.07, "spin–orbit": -0.01}}, "anion's_vertical_detachment_energy": {"eV": {"ωB97M-V": 1.64, "PBE0-D3(BJ)": 1.77, "r²SCAN-D4": 1.85, "B2GP-PLYP-D3(BJ)": 2.03}, "agreement": "They agree on its sign, and span 0.39 eV (24% of ωB97M-V's).", "of_which_eV": {"spin–orbit": -0.05}}, "the_ion's_relaxation_from_the_neutral's_structure_in_ωB97M-V_eV": -0.19, "the_extra_electron's_orbital_in_the_relaxed_anion_in_ωB97M-V": {"percent_on": {"Ru 4d": 49, "Ru 5s": 29, "O 2p": 8, "C 2p": 5, "beyond the free atoms' filled and partly filled shells": 5}, "rms_radius_Å": 1.7, "without_that_electron_it_is_a": "doublet"}}, "breaking": {"a_threshold_is": "The least energy that an electron has to bring, for two parts at rest in their lowest forms. An ion can appear later than that, since no barrier or rate of breaking is calculated, and attachment happens only at the molecule's resonances, which aren't calculated either. A negative threshold means that the step gives out energy. To break a bond into neutrals or an ion pair, an electron usually has to excite the molecule first, which can take several eV more than the energy given. Only the breaks that are listed were calculated, and another, such as one within a ligand or the loss of H2 or HX, may need less.", "breaks": [{"parts": [{"species": "Ru(CO)", "name": "carbonylruthenium", "spins": {"Ru(CO)": "triplet", "Ru(CO)⁺": "quartet", "Ru(CO)⁻": "doublet"}, "in_ωB97M-V_eV": {"adiabatic ionisation energy": 7.4, "adiabatic electron affinity": 0.92}}, {"species": "acac", "name": "the neutral radical of the acetylacetonato ligand", "spins": {"acac": "doublet", "acac⁺": "singlet", "acac⁻": "singlet"}, "in_ωB97M-V_eV": {"adiabatic ionisation energy, to acac⁺ (rearranged)": 8.28, "adiabatic electron affinity": 2.71}, "notes": ["acac⁺ has 1 new O–C contact at a bonding distance (1.54 Å).", "In the search's def2-SVP, the lowest form with the neutral's bonds is a triplet 1.3 eV higher, which may not be a minimum."]}], "thresholds": [{"bond dissociation energy at 0 K": "Ru(acac)(CO) → Ru(CO) + acac", "eV": {"ωB97M-V": 3.81, "PBE0-D3(BJ)": 3.76, "r²SCAN-D4": 3.89, "B2GP-PLYP-D3(BJ)": 3.9}, "agreement": "They agree on its sign, and span 0.14 eV (4% of ωB97M-V's).", "of_which_eV": {"zero-point": -0.14, "spin–orbit": 0.0}}, {"dissociative ionisation": "e⁻ + Ru(acac)(CO) → Ru(CO)⁺ + acac + 2 e⁻", "eV": {"ωB97M-V": 11.21, "PBE0-D3(BJ)": 11.34, "r²SCAN-D4": 11.68, "B2GP-PLYP-D3(BJ)": 11.58}, "agreement": "They agree on its sign, and span 0.47 eV (4% of ωB97M-V's).", "of_which_eV": {"zero-point": -0.14, "spin–orbit": 0.02}, "dissociation_energy_of_Ru(acac)(CO)⁺_into_these_in_ωB97M-V_eV": 4.1}, {"dissociative ionisation": "e⁻ + Ru(acac)(CO) → Ru(CO) + acac⁺ (rearranged) + 2 e⁻", "eV": {"ωB97M-V": 12.09, "PBE0-D3(BJ)": 12.13, "r²SCAN-D4": 12.31, "B2GP-PLYP-D3(BJ)": 12.21}, "agreement": "They agree on its sign, and span 0.22 eV (2% of ωB97M-V's).", "of_which_eV": {"zero-point": -0.12, "spin–orbit": 0.0}, "dissociation_energy_of_Ru(acac)(CO)⁺_into_these_in_ωB97M-V_eV": 4.99}, {"dissociative attachment": "e⁻ + Ru(acac)(CO) → Ru(CO)⁻ + acac", "eV": {"ωB97M-V": 2.9, "PBE0-D3(BJ)": 2.72, "r²SCAN-D4": 2.69, "B2GP-PLYP-D3(BJ)": 2.82}, "agreement": "They agree on its sign, and span 0.21 eV (7% of ωB97M-V's).", "of_which_eV": {"zero-point": -0.15, "spin–orbit": -0.01}, "dissociation_energy_of_Ru(acac)(CO)⁻_into_these_in_ωB97M-V_eV": 4.01}, {"dissociative attachment": "e⁻ + Ru(acac)(CO) → Ru(CO) + acac⁻", "eV": {"ωB97M-V": 1.1, "PBE0-D3(BJ)": 1.07, "r²SCAN-D4": 1.18, "B2GP-PLYP-D3(BJ)": 1.09}, "agreement": "They agree on its sign, and span 0.11 eV (10% of ωB97M-V's).", "of_which_eV": {"zero-point": -0.13, "spin–orbit": 0.0}, "dissociation_energy_of_Ru(acac)(CO)⁻_into_these_in_ωB97M-V_eV": 2.21}, {"ion pair": "e⁻ + Ru(acac)(CO) → Ru(CO)⁺ + acac⁻ + e⁻", "eV": {"ωB97M-V": 8.5, "PBE0-D3(BJ)": 8.66, "r²SCAN-D4": 8.98, "B2GP-PLYP-D3(BJ)": 8.77}, "agreement": "They agree on its sign, and span 0.48 eV (6% of ωB97M-V's).", "of_which_eV": {"zero-point": -0.13, "spin–orbit": 0.02}}]}, {"parts": [{"species": "Ru(acac)", "name": "(acetylacetonato)ruthenium", "spins": {"Ru(acac)": "doublet", "Ru(acac)⁺": "triplet", "Ru(acac)⁻": "quintet"}, "in_ωB97M-V_eV": {"adiabatic ionisation energy": 6.54, "adiabatic electron affinity": 0.54}}, {"species": "CO", "name": "carbon monoxide", "spins": {"CO": "singlet", "CO⁺": "doublet"}, "in_ωB97M-V_eV": {"adiabatic ionisation energy": 14.21}, "notes": ["No form of CO⁻ was found that holds its electron and lies less than 1 eV above CO, in ωB97X-D3(BJ) and without zero-point energy."]}], "thresholds": [{"bond dissociation energy at 0 K": "Ru(acac)(CO) → Ru(acac) + CO", "eV": {"ωB97M-V": 2.25, "PBE0-D3(BJ)": 2.67, "r²SCAN-D4": 2.9, "B2GP-PLYP-D3(BJ)": 2.69}, "agreement": "They agree on its sign, and span 0.65 eV (29% of ωB97M-V's).", "of_which_eV": {"zero-point": -0.1, "spin–orbit": -0.04}}, {"dissociative ionisation": "e⁻ + Ru(acac)(CO) → Ru(acac)⁺ + CO + 2 e⁻", "eV": {"ωB97M-V": 8.79, "PBE0-D3(BJ)": 9.07, "r²SCAN-D4": 9.28, "B2GP-PLYP-D3(BJ)": 9.18}, "agreement": "They agree on its sign, and span 0.49 eV (6% of ωB97M-V's).", "of_which_eV": {"zero-point": -0.11, "spin–orbit": -0.03}, "dissociation_energy_of_Ru(acac)(CO)⁺_into_these_in_ωB97M-V_eV": 1.68}, {"dissociative ionisation": "e⁻ + Ru(acac)(CO) → Ru(acac) + CO⁺ + 2 e⁻", "eV": {"ωB97M-V": 16.46, "PBE0-D3(BJ)": 16.64, "r²SCAN-D4": 16.74, "B2GP-PLYP-D3(BJ)": 16.71}, "agreement": "They agree on its sign, and span 0.28 eV (2% of ωB97M-V's).", "of_which_eV": {"zero-point": -0.1, "spin–orbit": -0.04}, "dissociation_energy_of_Ru(acac)(CO)⁺_into_these_in_ωB97M-V_eV": 9.36}, {"dissociative attachment": "e⁻ + Ru(acac)(CO) → Ru(acac)⁻ + CO", "eV": {"ωB97M-V": 1.71, "PBE0-D3(BJ)": 1.97, "r²SCAN-D4": 2.1, "B2GP-PLYP-D3(BJ)": 2.0}, "agreement": "They agree on its sign, and span 0.39 eV (23% of ωB97M-V's).", "of_which_eV": {"zero-point": -0.16, "spin–orbit": 0.0}, "dissociation_energy_of_Ru(acac)(CO)⁻_into_these_in_ωB97M-V_eV": 2.82}, {"ion pair": "e⁻ + Ru(acac)(CO) → Ru(acac)⁻ + CO⁺ + e⁻", "eV": {"ωB97M-V": 15.92, "PBE0-D3(BJ)": 15.95, "r²SCAN-D4": 15.93, "B2GP-PLYP-D3(BJ)": 16.02}, "agreement": "They agree on its sign, and span 0.10 eV (1% of ωB97M-V's).", "of_which_eV": {"zero-point": -0.16, "spin–orbit": 0.0}}]}], "notes": ["In ωB97M-V the lowest dissociative ionisation here is e⁻ + Ru(acac)(CO) → Ru(acac)⁺ + CO + 2 e⁻, at 8.79 eV. It's the lowest in the other methods too.", "In ωB97M-V the lowest dissociative attachment here is e⁻ + Ru(acac)(CO) → Ru(CO) + acac⁻, at 1.10 eV. It's the lowest in the other methods too."]}, "structures": [{"species": "Ru(acac)(CO)", "spin": "doublet", "⟨S²⟩_in_ωB97M-V": 0.75, "spins_relaxed": ["doublet", "quartet"], "starts_relaxed": {"by the learned potential": 46, "by DFT": 2}, "in_ωB97X-D3(BJ)": {"parts": [{"part": "Ru", "count": 1, "Hirshfeld_charge_e": 0.37, "Hirshfeld_spin": 1.01}, {"part": "acac", "count": 1, "distances_Å": {"Ru–O": [2.001, 2.034]}, "Hirshfeld_charge_e": -0.23, "Hirshfeld_spin": 0.01}, {"part": "CO", "count": 1, "distances_Å": {"Ru–C": 1.856}, "Hirshfeld_charge_e": -0.15, "Hirshfeld_spin": -0.02}], "angles_degrees": {"C–Ru–O": [91, 177], "O–Ru–O": [93]}, "zero_point_energy_eV": 3.333, "atoms_Å": "Ru 0.000 0.000 0.000; C 3.777 -1.636 -1.329; C 2.293 -1.376 -1.262; O 1.923 -0.560 -0.355; C 1.429 -2.019 -2.165; C 0.029 -1.878 -2.226; C -0.744 -2.648 -3.270; O -0.704 -1.149 -1.480; H 4.044 -2.346 -2.123; H 4.302 -0.683 -1.500; H 4.118 -2.027 -0.358; H 1.885 -2.693 -2.890; H -0.096 -3.281 -3.891; H -1.284 -1.937 -3.914; H -1.498 -3.275 -2.770; C -1.720 0.570 0.403; O -2.796 0.909 0.636"}}, {"species": "Ru(acac)(CO)⁺", "spin": "singlet", "spins_relaxed": ["singlet", "triplet", "quintet"], "electronic_energies_of_other_low_spins_over_this_one_eV": {"triplet": {"ωB97M-V": 0.15, "PBE0-D3(BJ)": 0.13, "r²SCAN-D4": 0.21, "B2GP-PLYP-D3(BJ)": 0.21}}, "starts_relaxed": {"by the learned potential": 64, "by DFT": 6}, "in_ωB97X-D3(BJ)": {"parts": [{"part": "Ru", "count": 1, "Hirshfeld_charge_e": 0.71}, {"part": "acac", "count": 1, "distances_Å": {"Ru–O": [1.917, 1.917]}, "Hirshfeld_charge_e": 0.19}, {"part": "CO", "count": 1, "distances_Å": {"Ru–C": 1.834}, "Hirshfeld_charge_e": 0.1}], "angles_degrees": {"C–Ru–O": [95], "O–Ru–O": [98]}, "zero_point_energy_eV": 3.35, "atoms_Å": "Ru 0.000 0.000 0.000; C -2.113 3.301 -1.445; C -1.749 2.139 -0.574; O -0.612 1.592 -0.876; C -2.580 1.728 0.478; C -2.302 0.754 1.448; C -3.218 0.531 2.611; O -1.251 -0.006 1.453; H -2.227 2.949 -2.482; H -3.041 3.784 -1.117; H -1.291 4.032 -1.436; H -3.508 2.284 0.605; H -3.561 -0.515 2.605; H -2.656 0.685 3.546; H -4.082 1.204 2.587; C -0.961 -1.152 -1.055; O -1.619 -1.820 -1.694"}}, {"species": "Ru(acac)(CO)⁻", "spin": "triplet", "⟨S²⟩_in_ωB97M-V": 2.02, "spins_relaxed": ["singlet", "triplet", "quintet"], "electronic_energies_of_other_low_spins_over_this_one_eV": {"singlet": {"ωB97M-V": 0.11, "PBE0-D3(BJ)": 0.09, "r²SCAN-D4": 0.04, "B2GP-PLYP-D3(BJ)": 0.17, "note": "This is a mixture of spins (⟨S²⟩ is 0.41 in ωB97M-V), so the pure singlet's gap may differ much."}}, "starts_relaxed": {"by the learned potential": 44, "by DFT": 6}, "in_ωB97X-D3(BJ)": {"parts": [{"part": "Ru", "count": 1, "Hirshfeld_charge_e": 0.01, "Hirshfeld_spin": 1.91}, {"part": "acac", "count": 1, "distances_Å": {"Ru–O": [2.161, 2.285]}, "Hirshfeld_charge_e": -0.55, "Hirshfeld_spin": 0.1}, {"part": "CO", "count": 1, "distances_Å": {"Ru–C": 1.796}, "Hirshfeld_charge_e": -0.46, "Hirshfeld_spin": -0.02}], "angles_degrees": {"C–Ru–O": [105, 172], "O–Ru–O": [83]}, "zero_point_energy_eV": 3.266, "atoms_Å": "Ru 0.000 0.000 0.000; C 3.901 -1.702 -1.405; C 2.395 -1.478 -1.374; O 1.994 -0.669 -0.496; C 1.599 -2.179 -2.305; C 0.186 -2.089 -2.416; C -0.491 -2.928 -3.496; O -0.583 -1.389 -1.717; H 4.213 -2.416 -2.182; H 4.402 -0.736 -1.576; H 4.227 -2.071 -0.419; H 2.114 -2.845 -3.000; H 0.218 -3.535 -4.080; H -1.040 -2.255 -4.173; H -1.231 -3.589 -3.018; C -1.551 0.688 0.589; O -2.583 1.126 0.961"}}], "notes_on_the_results": {"doubts": ["ωB97M-V lies 0.42 eV outside the other functionals' range for Ru(acac)(CO) → Ru(acac) + CO, so the main value is unsure. In smaller compounds of transition metals where it did so, CCSD(T) usually lay towards the others.", "The singlet of Ru(acac)(CO)⁻ lies too close to its triplet to be sure of its spin.", "In the reference determinant of B2GP-PLYP-D3(BJ), Ru(CO)⁻ is a mixture of spins (⟨S²⟩ is 1.43, against 0.75 for a pure doublet), which makes B2GP-PLYP-D3(BJ) less sure.", "The quartet of Ru(acac) lies too close to its doublet to be sure of its spin.", "In ωB97M-V, Ru(acac)(CO)⁻ at the neutral's structure is a mixture of spins (⟨S²⟩ is 0.17, against 0.00 for a pure singlet), and no energy is corrected for that.", "The lowest state of Ru(acac)(CO) at the anion's structure differs from the anion's by more than one electron's orbital, so a spectrum's first strong band may be another's."]}, "run_times": ["search over shapes, conformers and spins, with the learned potential OrbMol-v2, 2 runs (3 to 17 atoms): 12 to 162 s each on 4 vCPUs (AMD EPYC).", "ωB97X-D3(BJ) relaxations of a neutral species, with its vibrations, and its single points in four functionals and with spin–orbit coupling, and its ions at that structure, its Hartree–Fock orbitals and its dipole in small fields, in PySCF, 3 runs (14 to 17 atoms): 653 to 3,241 s each on 8 vCPUs (AMD EPYC).", "search over the ions' shapes, conformers and spins, with the learned potential OrbMol-v2, 4 runs (3 to 17 atoms): 22 to 151 s each on 4 vCPUs (AMD EPYC, Intel Xeon).", "ωB97X-D3(BJ) relaxations of a cation, with its vibrations, and its single points in four functionals and with spin–orbit coupling, in PySCF, 3 runs (14 to 17 atoms): 431 to 2,444 s each on 8 vCPUs (AMD EPYC).", "ωB97X-D3(BJ) relaxations of an anion, with its vibrations, and its single points in four functionals and with spin–orbit coupling, in PySCF, 3 runs (14 to 17 atoms): 517 to 4,462 s each on 8 vCPUs (AMD EPYC, Intel Xeon).", "ωB97X-D3(BJ) relaxations of a neutral species, with its vibrations, and its single points in four functionals and with spin–orbit coupling, and its ions at that structure, its Hartree–Fock orbitals and its dipole in small fields, in PySCF, 2 runs (2 to 3 atoms): 21 to 470 s each on 4 vCPUs (AMD EPYC).", "ωB97X-D3(BJ) relaxations of a cation, with its vibrations, and its single points in four functionals and with spin–orbit coupling, in PySCF, 2 runs (2 to 3 atoms): 26 to 203 s each on 4 vCPUs (AMD EPYC, Intel Xeon).", "ωB97X-D3(BJ) relaxations of an anion, with its vibrations, and its single points in four functionals and with spin–orbit coupling, in PySCF (3 atoms): 444 s on 4 vCPUs (AMD EPYC).", "ωB97X-D3(BJ) relaxations of an anion, in PySCF (2 atoms): 14 s on 4 vCPUs (AMD EPYC).", "a repeat of two charges' ωB97M-V single points, for the orbital between them, in PySCF (17 atoms): 358 s on 8 vCPUs (Intel Xeon)."]}